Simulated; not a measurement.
{"formula": "PaFeNiH6", "space_group": "P-6m2", "property": "magnetic ground state among collinear orders", "method": {"name": "r²SCAN", "program": "dft", "known_error": "On compounds of Ce, Yb and the actinides in our tests, it told rightly whether a magnet has a net moment or is an antiferromagnet in 29 of 41, and gave moments to 30 of 43 that have no magnetic order. Its competing phases and elements may have used any of our builds. Put on one zero, their energies agreed within 0.13 meV per atom in nine of ten, but about one magnetic run in fifty ended in another state."}, "notes": ["The moments are spins alone, and a site's is that within a sphere whose radius is about 0.4 of its atom's shortest bond.", "The values with spin–orbit coupling rest on a further run, with no atom moved and the spins started along c. All the others leave it out.", "Moments that are too large can reverse the polarisation's sign, as they do in iron.", "Few compounds of Pa have been made, so a missing competing phase is likelier than usual.", "A partly filled 5f shell has several states in r²SCAN, and a calculation can end in one that is up to 0.1 eV per atom above the lowest, with another gap and another ranking of the magnetic orders. In our tests, r²SCAN's volumes for metals with moments on uranium, plutonium or americium ran from 6% too small to 15% too large.", "In our tests r²SCAN made most magnetic metals' net moments too large, a few by over half. A weak moment can be several times too large, and even a large one may not be real.", "DFT can miss strong correlation in the 5f bands of protactinium, so the real states at the Fermi level may be quite different."], "caution": "Some of these results are doubtful; see the notes after them.", "values": {"magnetic_order": "ferrimagnetic", "kind_of_order_is_decided_in_this_method": true, "net_moment_μB_per_formula_unit": 0.47, "magnetisation_T": 0.08, "site_moments_μB": {"Pa": -0.67, "Fe": 1.5, "Ni": -0.07}, "spin_polarisation_at_fermi_level_percent": -69, "with_spin_orbit": {"sizes_of_spin_moments_μB": {"Pa": 0.57, "Fe": 1.45}, "net_spin_moment_μB_per_formula_unit": 0.55}, "without_it_on_the_same_k_points": {"sizes_of_spin_moments_μB": {"Pa": 0.66, "Fe": 1.51}, "net_spin_moment_μB_per_formula_unit": 0.5}, "list_of_orders": [{"order": "the ground state's order (spins opposed in all of the Fe–Pa pairs at 3.25 Å, none of the Fe–Fe pairs at 4.14 Å and none at 4.34 Å)", "energy_meV_per_magnetic_atom": 0}, {"order": "spins opposed in all of the Fe–Fe pairs at 4.14 Å and none at 4.34 Å (no moment on Pa)", "energy_meV_per_magnetic_atom": 29}, {"order": "spins opposed in 2/3 of the Fe–Pa pairs at 3.25 Å, none of the Fe–Fe pairs at 4.14 Å and 2/3 at 4.34 Å (0.3 μB on Pa)", "energy_meV_per_magnetic_atom": 42}]}, "structure": {"cell": {"a": 4.34, "c": 4.144}, "sites": [["Pa", "1a", 0, 0, 0], ["Fe", "1d", "1/3", "2/3", 0.5], ["Ni", "1f", "2/3", "1/3", 0.5], ["H", "6n", 0.499, 0.501, 0.2406]], "relaxed_in": "r²SCAN", "starting_structure": "a calculated one from the Alexandria database"}, "ground_state": {"method": "r²SCAN", "program": "dft", "energy_above_hull_meV_per_atom": 51}, "notes_on_the_results": {"notes": ["By their coarse meshes of k-points, the list's energies can be several meV off.", "The polarisation is averaged over about 0.1 eV, and is negative since it favours the minority spin.", "The moments on protactinium are the spins alone, without the orbital moment, which opposes the spin and is usually as large or larger. The real moments on protactinium, and their order, may be quite different, and in many such metals they vanish.", "Spins are opposed in all of the Fe–Pa pairs at 3.25 Å and in none of the Fe–Fe pairs at 4.14 Å.", "This is the lowest state found from 19 collinear starts. The list's distances and energies, per Pa or Fe atom, are from rougher runs with fewer k-points, on the structure relaxed from parallel spins. Some spins of a parallel start turned over by themselves, so there is no relaxed parallel state to compare with. The list leaves out further states, from +52 up.", "Spin–orbit coupling takes the ground state's density of states at the Fermi level from 0.26 to 0.32 per eV per atom."]}}